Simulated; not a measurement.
{"material": "HfGe on AlN(10-10)", "family": "contacts to nitride semiconductors", "design": {"semiconductor": "AlN", "face": "(10-10)", "contact": "HfGe"}, "name": "HfGe on AlN(10-10)", "semiconductor": "AlN", "semiconductor_face": "(10-10)", "contact": "HfGe", "contact_structure": "FeB type", "contact_space_group": "Pnma", "spin": "none, so any magnetic order is left out", "terminating_element": null, "segregated_element": null, "method": "Periodic cells of alternating semiconductor and contact, each with two interfaces and its own orientation of the contact, which takes the strain. The learned potential PET-MAD chose each cell's endings and arrangement. Our DFT code then relaxed all but the semiconductor's middle in r²SCAN (PAW, 480 eV). A barrier joins r²SCAN's Fermi level to the bulk's HSE06 band edges through the electrostatic potential in that middle, with spin–orbit coupling in the valence edge. It and the interface energy are means of the cell's two interfaces. The interface energy is against the bulk semiconductor and the strained contact, whose strain energy is the learned potential's, at the chemical potentials given, which are in the middle of any range that is left free, and against the pure element for any added atoms. That with no reservoir has each cell at the potentials that favour it least, of those that the two crystals allow. A relaxation has settled once its forces are under 0.12 eV/Å and the next step promises under 0.03 eV, or once they are under 0.35 eV/Å and two steps have gained under 0.03 eV.", "check_against_measurements": {"summary": "This method failed its comparison with measurements on such contacts. Against published electron barriers of 13 contacts on GaN and AlN, it was 1.16 eV off (root mean square), though studies of n-type and p-type layers differ by more than that among themselves. Within one study, the difference between two contacts was 1.00 eV off, which is worse than the 0.42 eV of predicting none. AlGaN₂, BN, most compounds and interface energies are unchecked. That comparison came before the search was made to favour stoichiometric faces, and a rerun of most of its cases was still worse than predicting none. The calculated gaps of GaN and AlN are 3.15 and 5.61 eV, against a measured 3.43 (Liu et al., MRS Proceedings) and 6.02 (Physical Review B 82, 075208, 2010). So these values are this method's, and aren't known to be a real contact's.", "properties": {}}, "notes": ["every interface is clean and at 0 K; the search lets the outer 3 to 4 Å of each crystal mix, which for a reactive metal can take up most or all of the contact, as that may be only 11 Å thick", "the search is short and can miss the lowest arrangement, and the barriers have no image lowering or band bending", "the k-mesh is shifted to leave out the zone's centre, so states at a band's very edge aren't sampled; a negative barrier means that the Fermi level lies in the band, and its size is rough", "VASP supplied the band edges' small steps from the k-mesh to the true extrema, and the spin–orbit shift", "in choosing the cells, any more or less N than a stoichiometric face has was priced at whichever end of the semiconductor's range of chemical potentials favours it least"], "electron_barrier_eV": 2.24, "hole_barrier_eV": 3.37, "hse06_band_gap_eV": 5.61, "interface_energy_J_per_m2": 2.04, "interface_energy_with_no_reservoir_J_per_m2": 2.34, "values_are": "means over the cells", "cells_without_a_result": 0, "barrier_standard_error_eV": 0.26, "barrier_standard_error_is": "from these cells' scatter", "chemical_potentials_against_the_elements_eV": {"Al": -1.63, "N": -1.63, "Hf": -0.69, "Ge": -0.69}, "cells": [{"contact_face": "(100)", "contact_strains_percent": [5.9, -6.7], "area_angstrom2": 61.8, "formula": "Al70Ge30Hf32N72", "electron_barrier_eV": 1.97, "hole_barrier_eV": 3.63, "interface_energy_J_per_m2": 1.43, "rough_electron_barriers_at_the_semiconductors_upper_and_lower_faces_from_the_field_in_its_middle_eV": [2.15, 1.8], "k_mesh": [6, 2, 1], "largest_force_eV_per_angstrom": 0.034, "relaxation_settled": true, "thickest_mixed_layer_angstrom": 0.0, "contact_atoms": 62, "contact_atoms_over_3.6_angstrom_from_the_semiconductors": 45, "structure_from_the_learned_potential": {"lattice_angstrom": [[0.0, 4.974, 0.0], [-12.424, 0.0, 0.0], [3.919, -1.116, 42.385]], "species": ["Hf", "Hf", "Hf", "Ge", "Ge", "Ge", "Ge", "Ge", "Ge", "Hf", "Hf", "Hf", "Al", "Al", "N", "N", "N", "N", "Al", "Al", "N", "N", "N", "Al", "Al", "Al", "N", "Al", "N", "Al", "N", "N", "Al", "Al", "Al", "N", "N", "N", "N", "N", "Al", "Al", "Al", "Al", "Al", "N", "Al", "N", "Al", "N", "Al", "N", "Al", "N", "Al", "N", "Al", "N", "Al", "N", "Al", "N", "Al", "N", "Al", "N", "Al", "N", "Al", "N", "Al", "N", "Al", "N", "Al", "N", "Al", "N", "Al", "N", "Al", "N", "Al", "N", "Al", "N", "Al", "N", "Al", "N", "Al", "N", "Al", "N", "Al", "N", "Al", "N", "Al", "N", "Al", "N", "Al", "N", "Al", "N", "Al", "N", "Al", "N", "Al", "N", "Al", "N", "Al", "N", "Al", "N", "Al", "N", "Al", "N", "Al", "N", "Al", "Al", "Al", "Al", "N", "N", "N", "N", "N", "Al", "N", "Al", "N", "Al", "N", "Al", "Al", "Al", "Al", "N", "Al", "N", "N", "N", "N", "Al", "N", "Al", "N", "N", "Hf", "Hf", "Hf", "Hf", "Hf", "Ge", "Ge", "Ge", "Ge", "Ge", "Ge", "Hf", "Hf", "Hf", "Hf", "Hf", "Hf", "Ge", "Ge", "Ge", "Ge", "Ge", "Ge", "Hf", "Hf", "Hf", "Hf", "Hf", "Hf", "Ge", "Ge", "Ge", "Ge", "Ge", "Ge", "Hf", "Hf", "Hf", "Hf", "Hf", "Hf", "Ge", "Ge", "Ge", "Ge", "Ge", "Ge", "Hf", "Hf", "Hf"], "cartesian_positions_angstrom": [[-7.76, 1.414, -15.651], [-3.6, 1.404, -15.552], [-11.92, 1.402, -15.55], [-7.759, 3.855, -14.72], [-11.896, 3.807, -14.574], [-3.626, 3.808, -14.577], [-5.679, 0.376, -13.867], [-9.83, 0.378, -13.867], [-1.551, 0.411, -13.63], [-5.809, 2.804, -13.27], [-9.715, 2.805, -13.27], [-1.555, 2.855, -12.909], [-6.16, 4.991, -11.252], [-9.373, 4.992, -11.251], [-6.156, 3.081, -11.231], [-9.375, 3.083, -11.229], [-0.126, 3.079, -11.203], [-2.983, 3.077, -11.203], [-0.087, 4.959, -11.168], [-3.021, 4.959, -11.171], [-7.766, 0.589, -10.448], [-4.606, 0.594, -10.379], [-10.927, 0.596, -10.379], [-7.766, 2.496, -10.38], [-4.573, 2.497, -10.33], [-10.958, 2.498, -10.33], [-1.555, 0.605, -10.206], [-1.554, 2.481, -10.121], [-7.766, 3.073, -8.598], [-7.766, 4.973, -8.56], [-4.64, 3.077, -8.556], [-10.892, 3.077, -8.557], [-4.646, 4.974, -8.516], [-10.884, 4.974, -8.516], [-1.554, 4.97, -8.411], [-1.554, 3.09, -8.409], [-6.218, 0.594, -7.676], [-9.314, 0.594, -7.676], [-3.125, 0.6, -7.604], [-12.407, 0.6, -7.604], [-6.214, 2.497, -7.649], [-9.316, 2.497, -7.649], [-3.127, 2.49, -7.57], [-12.404, 2.49, -7.57], [-6.213, 0.015, -5.832], [-6.213, 3.086, -5.866], [-3.112, 0.01, -5.795], [-3.112, 3.092, -5.817], [0.006, 0.01, -5.795], [0.006, 3.092, -5.817], [-9.316, 0.015, -5.832], [-9.317, 3.086, -5.866], [-7.765, 2.501, -4.931], [-7.765, 0.602, -4.931], [-4.659, 2.501, -4.931], [-4.659, 0.602, -4.931], [-1.553, 2.501, -4.931], [-1.553, 0.602, -4.931], [-10.871, 2.501, -4.931], [-10.871, 0.602, -4.931], [-4.659, 0.014, -3.138], [-4.659, 3.089, -3.138], [-1.553, 0.014, -3.138], [-1.553, 3.089, -3.138], [-10.871, 0.014, -3.138], [-10.871, 3.089, -3.138], [-7.765, 0.014, -3.138], [-7.765, 3.089, -3.138], [-6.212, 2.501, -2.242], [-6.212, 0.602, -2.242], [-3.106, 2.501, -2.242], [-3.106, 0.602, -2.242], [0.0, 2.501, -2.242], [0.0, 0.602, -2.242], [-9.318, 2.501, -2.242], [-9.318, 0.602, -2.242], [-3.106, 0.014, -0.448], [-3.106, 3.089, -0.448], [0.0, 0.014, -0.448], [0.0, 3.089, -0.448], [-9.318, 0.014, -0.448], [-9.318, 3.089, -0.448], [-6.212, 0.014, -0.448], [-6.212, 3.089, -0.448], [-4.659, 2.501, 0.448], [-4.659, 0.602, 0.448], [-1.553, 2.501, 0.448], [-1.553, 0.602, 0.448], [-10.871, 2.501, 0.448], [-10.871, 0.602, 0.448], [-7.765, 2.501, 0.448], [-7.765, 0.602, 0.448], [-1.553, 0.014, 2.242], [-1.553, 3.089, 2.242], [-10.871, 0.014, 2.242], [-10.871, 3.089, 2.242], [-7.765, 0.014, 2.242], [-7.765, 3.089, 2.242], [-4.659, 0.014, 2.242], [-4.659, 3.089, 2.242], [-3.106, 2.501, 3.138], [-3.106, 0.602, 3.138], [0.0, 2.501, 3.138], [0.0, 0.602, 3.138], [-9.318, 2.501, 3.138], [-9.318, 0.602, 3.138], [-6.212, 2.501, 3.138], [-6.212, 0.602, 3.138], [0.0, 0.014, 4.931], [0.0, 3.089, 4.931], [-9.318, 0.014, 4.931], [-9.318, 3.089, 4.931], [-6.212, 0.014, 4.931], [-6.212, 3.089, 4.931], [-3.106, 0.014, 4.931], [-3.106, 3.089, 4.931], [-1.549, 2.499, 5.804], [-1.55, 0.605, 5.822], [-10.873, 2.504, 5.822], [-10.874, 0.604, 5.849], [-7.763, 2.501, 5.822], [-7.766, 0.601, 5.854], [-4.66, 2.499, 5.814], [-4.66, 0.601, 5.841], [-1.545, 4.974, 7.573], [-10.88, 4.986, 7.618], [-4.661, 4.976, 7.607], [-7.765, 4.986, 7.631], [-1.535, 3.086, 7.614], [-4.656, 3.079, 7.636], [-10.878, 3.09, 7.651], [-7.76, 3.084, 7.651], [-3.081, 0.595, 8.482], [-3.079, 2.486, 8.478], [-0.027, 0.601, 8.528], [-9.32, 2.505, 8.515], [-9.335, 0.608, 8.547], [-6.202, 2.484, 8.515], [-6.205, 0.585, 8.554], [-0.013, 2.497, 8.531], [-3.063, 4.957, 10.208], [-0.074, 5.002, 10.276], [-9.36, 5.022, 10.312], [-3.088, 3.072, 10.267], [-6.172, 4.966, 10.33], [-9.26, 3.118, 10.343], [-0.038, 3.084, 10.355], [-6.173, 3.071, 10.392], [-4.584, 0.565, 11.145], [-4.592, 2.442, 11.133], [-7.766, 0.602, 11.185], [-7.73, 2.504, 11.217], [-10.97, 0.544, 11.273], [-1.607, 0.39, 11.447], [-10.878, 2.646, 11.591], [-1.651, 2.816, 11.873], [-3.578, 0.349, 13.014], [-12.366, 0.326, 13.12], [-7.961, 0.294, 13.231], [-3.862, 2.756, 13.746], [-7.959, 2.725, 13.838], [-12.204, 2.708, 13.955], [-10.148, 4.235, 14.462], [-5.803, 4.327, 14.492], [-1.788, 4.2, 14.703], [-10.067, 1.673, 15.509], [-1.826, 1.679, 15.568], [-5.874, 1.736, 15.537], [-7.983, 4.168, 16.342], [-12.08, 4.164, 16.434], [-3.886, 4.169, 16.427], [-7.988, 1.779, 17.385], [-12.13, 1.756, 17.422], [-3.856, 1.771, 17.447], [-10.027, 0.227, 17.971], [-1.772, 0.21, 17.994], [-5.941, 0.241, 17.97], [-10.05, 2.794, 18.997], [-1.775, 2.782, 19.023], [-5.93, 2.809, 19.003], [-7.984, 0.314, 19.86], [-12.112, 0.302, 19.866], [-3.852, 0.306, 19.872], [-7.992, 2.713, 20.889], [-12.115, 2.705, 20.89], [-3.852, 2.711, 20.896], [-10.051, 4.262, 21.447], [-1.767, 4.26, 21.448], [-5.926, 4.266, 21.45], [-10.054, 1.687, 22.484], [-1.758, 1.69, 22.472], [-5.934, 1.695, 22.476], [-8.001, 4.174, 23.337], [-12.108, 4.172, 23.334], [-3.845, 4.185, 23.32], [-8.014, 1.768, 24.378], [-12.097, 1.767, 24.374], [-3.844, 1.771, 24.336], [-10.054, 0.228, 24.962], [-1.742, 0.236, 24.912], [-5.942, 0.237, 24.915], [-10.054, 2.822, 26.034], [-1.749, 2.808, 25.896], [-5.937, 2.808, 25.899]]}, "structure_relaxed_in_r2scan": {"lattice_angstrom": [[0.0, 4.974, 0.0], [-12.424, 0.0, 0.0], [3.919, -1.102, 42.472]], "species": ["Hf", "Hf", "Hf", "Ge", "Ge", "Ge", "Ge", "Ge", "Ge", "Hf", "Hf", "Hf", "Al", "Al", "N", "N", "N", "N", "Al", "Al", "N", "N", "N", "Al", "Al", "Al", "N", "Al", "N", "Al", "N", "N", "Al", "Al", "Al", "N", "N", "N", "N", "N", "Al", "Al", "Al", "Al", "Al", "N", "Al", "N", "Al", "N", "Al", "N", "Al", "N", "Al", "N", "Al", "N", "Al", "N", "Al", "N", "Al", "N", "Al", "N", "Al", "N", "Al", "N", "Al", "N", "Al", "N", "Al", "N", "Al", "N", "Al", "N", "Al", "N", "Al", "N", "Al", "N", "Al", "N", "Al", "N", "Al", "N", "Al", "N", "Al", "N", "Al", "N", "Al", "N", "Al", "N", "Al", "N", "Al", "N", "Al", "N", "Al", "N", "Al", "N", "Al", "N", "Al", "N", "Al", "N", "Al", "N", "Al", "N", "Al", "N", "Al", "Al", "Al", "Al", "N", "N", "N", "N", "N", "Al", "N", "Al", "N", "Al", "N", "Al", "Al", "Al", "Al", "N", "Al", "N", "N", "N", "N", "Al", "N", "Al", "N", "N", "Hf", "Hf", "Hf", "Hf", "Hf", "Ge", "Ge", "Ge", "Ge", "Ge", "Ge", "Hf", "Hf", "Hf", "Hf", "Hf", "Hf", "Ge", "Ge", "Ge", "Ge", "Ge", "Ge", "Hf", "Hf", "Hf", "Hf", "Hf", "Hf", "Ge", "Ge", "Ge", "Ge", "Ge", "Ge", "Hf", "Hf", "Hf", "Hf", "Hf", "Hf", "Ge", "Ge", "Ge", "Ge", "Ge", "Ge", "Hf", "Hf", "Hf"], "cartesian_positions_angstrom": [[-7.768, 1.436, -15.63], [-3.628, 1.397, -15.542], [-11.904, 1.395, -15.539], [-7.767, 3.87, -14.697], [-11.904, 3.775, -14.522], [-3.629, 3.776, -14.516], [-5.695, 0.391, -13.86], [-9.835, 0.393, -13.857], [-1.553, 0.398, -13.635], [-5.83, 2.815, -13.262], [-9.706, 2.817, -13.259], [-1.556, 2.829, -12.901], [-6.161, 4.998, -11.272], [-9.369, 4.999, -11.272], [-6.156, 3.096, -11.189], [-9.374, 3.098, -11.188], [-0.121, 3.114, -11.147], [-2.984, 3.112, -11.146], [-0.092, 4.989, -11.21], [-3.014, 4.988, -11.209], [-7.765, 0.6, -10.425], [-4.604, 0.61, -10.369], [-10.927, 0.611, -10.368], [-7.765, 2.507, -10.392], [-4.572, 2.512, -10.34], [-10.958, 2.513, -10.339], [-1.553, 0.637, -10.198], [-1.552, 2.507, -10.117], [-7.765, 3.081, -8.575], [-7.765, 4.981, -8.585], [-4.642, 3.087, -8.532], [-10.888, 3.087, -8.531], [-4.644, 4.986, -8.545], [-10.886, 4.986, -8.545], [-1.553, 4.989, -8.438], [-1.553, 3.107, -8.382], [-6.216, 0.597, -7.668], [-9.314, 0.597, -7.668], [-3.125, 0.608, -7.597], [-12.405, 0.608, -7.597], [-6.215, 2.503, -7.658], [-9.315, 2.503, -7.658], [-3.128, 2.501, -7.576], [-12.402, 2.501, -7.576], [-6.213, 0.016, -5.85], [-6.212, 3.085, -5.851], [-3.112, 0.012, -5.811], [-3.112, 3.094, -5.802], [0.006, 0.012, -5.811], [0.007, 3.094, -5.802], [-9.317, 0.016, -5.85], [-9.317, 3.085, -5.851], [-7.765, 2.501, -4.931], [-7.765, 0.602, -4.931], [-4.659, 2.501, -4.931], [-4.659, 0.602, -4.931], [-1.553, 2.501, -4.931], [-1.553, 0.602, -4.931], [-10.871, 2.501, -4.931], [-10.871, 0.602, -4.931], [-4.659, 0.014, -3.138], [-4.659, 3.089, -3.138], [-1.553, 0.014, -3.138], [-1.553, 3.089, -3.138], [-10.871, 0.014, -3.138], [-10.871, 3.089, -3.138], [-7.765, 0.014, -3.138], [-7.765, 3.089, -3.138], [-6.212, 2.501, -2.242], [-6.212, 0.602, -2.242], [-3.106, 2.501, -2.242], [-3.106, 0.602, -2.242], [0.0, 2.501, -2.242], [0.0, 0.602, -2.242], [-9.318, 2.501, -2.242], [-9.318, 0.602, -2.242], [-3.106, 0.014, -0.448], [-3.106, 3.089, -0.448], [0.0, 0.014, -0.448], [0.0, 3.089, -0.448], [-9.318, 0.014, -0.448], [-9.318, 3.089, -0.448], [-6.212, 0.014, -0.448], [-6.212, 3.089, -0.448], [-4.659, 2.501, 0.448], [-4.659, 0.602, 0.448], [-1.553, 2.501, 0.448], [-1.553, 0.602, 0.448], [-10.871, 2.501, 0.448], [-10.871, 0.602, 0.448], [-7.765, 2.501, 0.448], [-7.765, 0.602, 0.448], [-1.553, 0.014, 2.242], [-1.553, 3.089, 2.242], [-10.871, 0.014, 2.242], [-10.871, 3.089, 2.242], [-7.765, 0.014, 2.242], [-7.765, 3.089, 2.242], [-4.659, 0.014, 2.242], [-4.659, 3.089, 2.242], [-3.106, 2.501, 3.138], [-3.106, 0.602, 3.138], [0.0, 2.501, 3.138], [0.0, 0.602, 3.138], [-9.318, 2.501, 3.138], [-9.318, 0.602, 3.138], [-6.212, 2.501, 3.138], [-6.212, 0.602, 3.138], [0.0, 0.014, 4.931], [0.0, 3.089, 4.931], [-9.318, 0.014, 4.931], [-9.318, 3.089, 4.931], [-6.212, 0.014, 4.931], [-6.212, 3.089, 4.931], [-3.106, 0.014, 4.931], [-3.106, 3.089, 4.931], [-1.55, 2.499, 5.818], [-1.551, 0.605, 5.807], [-10.872, 2.504, 5.839], [-10.873, 0.603, 5.834], [-7.763, 2.503, 5.839], [-7.765, 0.601, 5.84], [-4.66, 2.5, 5.83], [-4.66, 0.601, 5.828], [-1.547, 4.979, 7.583], [-10.881, 4.992, 7.632], [-4.66, 4.984, 7.622], [-7.767, 4.993, 7.644], [-1.541, 3.091, 7.599], [-4.66, 3.085, 7.623], [-10.876, 3.094, 7.638], [-7.758, 3.09, 7.641], [-3.079, 0.607, 8.47], [-3.082, 2.498, 8.499], [-0.028, 0.606, 8.511], [-9.321, 2.515, 8.538], [-9.335, 0.618, 8.529], [-6.201, 2.498, 8.541], [-6.206, 0.598, 8.541], [-0.016, 2.499, 8.541], [-3.053, 4.975, 10.228], [-0.075, 5.002, 10.288], [-9.365, 5.035, 10.326], [-3.107, 3.104, 10.244], [-6.177, 4.989, 10.352], [-9.244, 3.136, 10.32], [-0.032, 3.096, 10.311], [-6.171, 3.093, 10.377], [-4.585, 0.604, 11.126], [-4.58, 2.48, 11.155], [-7.769, 0.628, 11.168], [-7.732, 2.525, 11.23], [-10.963, 0.552, 11.243], [-1.605, 0.398, 11.431], [-10.91, 2.715, 11.598], [-1.633, 2.865, 11.897], [-3.616, 0.365, 13.008], [-12.312, 0.338, 13.095], [-7.974, 0.314, 13.227], [-3.884, 2.767, 13.777], [-7.983, 2.739, 13.842], [-12.19, 2.709, 13.977], [-10.139, 4.268, 14.492], [-5.818, 4.338, 14.474], [-1.788, 4.217, 14.665], [-10.096, 1.69, 15.548], [-1.797, 1.682, 15.59], [-5.888, 1.728, 15.555], [-7.98, 4.198, 16.345], [-12.098, 4.208, 16.453], [-3.889, 4.208, 16.425], [-7.998, 1.805, 17.404], [-12.145, 1.796, 17.448], [-3.85, 1.802, 17.442], [-10.035, 0.2, 18.018], [-1.787, 0.194, 18.047], [-5.938, 0.215, 18.018], [-10.066, 2.77, 19.06], [-1.785, 2.764, 19.083], [-5.933, 2.783, 19.061], [-7.991, 0.286, 19.892], [-12.122, 0.275, 19.9], [-3.863, 0.282, 19.906], [-8.003, 2.684, 20.933], [-12.128, 2.675, 20.94], [-3.857, 2.682, 20.94], [-10.056, 4.295, 21.522], [-1.77, 4.302, 21.527], [-5.935, 4.299, 21.524], [-10.064, 1.716, 22.575], [-1.769, 1.728, 22.563], [-5.938, 1.727, 22.559], [-8.009, 4.203, 23.397], [-12.11, 4.204, 23.399], [-3.853, 4.223, 23.383], [-8.02, 1.801, 24.449], [-12.104, 1.8, 24.451], [-3.849, 1.818, 24.41], [-10.058, 0.198, 25.084], [-1.756, 0.216, 25.016], [-5.944, 0.215, 25.02], [-10.061, 2.778, 26.169], [-1.744, 2.782, 26.024], [-5.95, 2.779, 26.022]]}}, {"contact_face": "(100)", "contact_strains_percent": [5.4, -6.3], "area_angstrom2": 61.8, "formula": "Al72Ge30Hf30N72", "electron_barrier_eV": 2.5, "hole_barrier_eV": 3.11, "interface_energy_J_per_m2": 2.65, "k_mesh": [4, 4, 1], "largest_force_eV_per_angstrom": 0.114, "relaxation_settled": true, "thickest_mixed_layer_angstrom": 0.0, "contact_atoms": 60, "contact_atoms_over_3.6_angstrom_from_the_semiconductors": 48, "structure_from_the_learned_potential": {"lattice_angstrom": [[6.212, 0.0, 0.0], [0.0, 9.947, 0.0], [-2.582, -0.833, 42.979]], "species": ["Ge", "Ge", "Ge", "Hf", "Hf", "Hf", "Hf", "Hf", "Hf", "Ge", "Ge", "Ge", "Al", "N", "N", "Al", "Al", "N", "N", "Al", "N", "N", "N", "Al", "Al", "Al", "Al", "N", "N", "N", "Al", "Al", "N", "N", "Al", "Al", "N", "N", "N", "N", "Al", "Al", "Al", "Al", "Al", "N", "Al", "N", "Al", "N", "Al", "N", "Al", "N", "Al", "N", "Al", "N", "Al", "N", "Al", "N", "Al", "N", "Al", "N", "Al", "N", "Al", "N", "Al", "N", "Al", "N", "Al", "N", "Al", "N", "Al", "N", "Al", "N", "Al", "N", "Al", "N", "Al", "N", "Al", "N", "Al", "N", "Al", "N", "Al", "N", "Al", "N", "Al", "N", "Al", "N", "Al", "N", "Al", "N", "Al", "N", "Al", "N", "Al", "N", "Al", "N", "Al", "N", "Al", "N", "Al", "N", "Al", "N", "Al", "N", "Al", "Al", "Al", "Al", "N", "N", "N", "N", "Al", "Al", "Al", "N", "N", "N", "Al", "N", "N", "Al", "Al", "Al", "Al", "N", "N", "N", "Al", "N", "N", "Al", "Al", "N", "N", "Al", "Ge", "Ge", "Ge", "Hf", "Hf", "Hf", "Hf", "Hf", "Hf", "Ge", "Ge", "Ge", "Ge", "Ge", "Ge", "Hf", "Hf", "Hf", "Hf", "Hf", "Hf", "Ge", "Ge", "Ge", "Ge", "Ge", "Ge", "Hf", "Hf", "Hf", "Hf", "Hf", "Hf", "Ge", "Ge", "Ge", "Ge", "Ge", "Ge", "Hf", "Hf", "Hf", "Hf", "Hf", "Hf", "Ge", "Ge", "Ge"], "cartesian_positions_angstrom": [[0.701, 7.155, -15.874], [2.834, 3.772, -15.82], [4.776, 0.412, -15.507], [0.593, 2.023, -15.174], [2.653, 8.731, -15.086], [4.71, 5.411, -14.601], [1.562, 5.381, -14.095], [3.267, 2.546, -13.37], [6.05, 8.114, -13.386], [1.503, 0.405, -13.223], [6.048, 3.373, -13.07], [3.235, 7.256, -12.942], [3.111, 4.975, -11.326], [3.125, 3.046, -11.313], [6.187, 8.065, -11.258], [3.052, 9.954, -11.183], [0.004, 5.048, -11.191], [3.11, 8.063, -11.148], [6.209, 3.146, -11.133], [0.063, 9.964, -11.108], [4.656, 0.604, -10.372], [4.638, 5.575, -10.353], [1.576, 5.578, -10.352], [1.571, 2.505, -10.322], [4.654, 2.5, -10.318], [1.537, 7.463, -10.32], [4.663, 7.462, -10.294], [1.569, 0.616, -10.198], [4.649, 3.074, -8.545], [1.562, 3.093, -8.544], [4.65, 4.97, -8.52], [1.559, 4.98, -8.513], [1.544, 8.047, -8.536], [4.664, 8.063, -8.532], [4.656, 9.956, -8.499], [1.556, 9.945, -8.439], [6.207, 5.566, -7.647], [3.108, 5.573, -7.638], [6.2, 0.602, -7.618], [3.117, 0.598, -7.61], [0.002, 2.502, -7.625], [3.106, 7.467, -7.62], [3.104, 2.497, -7.614], [6.209, 7.463, -7.613], [3.111, 0.01, -5.808], [3.106, 8.059, -5.841], [3.106, 4.988, -5.821], [3.106, 3.09, -5.839], [6.208, 0.013, -5.811], [6.212, 8.06, -5.839], [6.212, 4.986, -5.823], [6.212, 3.089, -5.845], [1.553, 7.475, -4.931], [1.553, 5.576, -4.931], [1.553, 2.501, -4.931], [1.553, 0.602, -4.931], [4.659, 7.475, -4.931], [4.659, 5.576, -4.931], [4.659, 2.501, -4.931], [4.659, 0.602, -4.931], [4.659, 0.014, -3.138], [4.659, 8.062, -3.138], [4.659, 4.988, -3.138], [4.659, 3.089, -3.138], [1.553, 0.014, -3.138], [1.553, 8.062, -3.138], [1.553, 4.988, -3.138], [1.553, 3.089, -3.138], [3.106, 7.475, -2.242], [3.106, 5.576, -2.242], [3.106, 2.501, -2.242], [3.106, 0.602, -2.242], [6.212, 7.475, -2.242], [6.212, 5.576, -2.242], [6.212, 2.501, -2.242], [6.212, 0.602, -2.242], [6.212, 0.014, -0.448], [6.212, 8.062, -0.448], [6.212, 4.988, -0.448], [6.212, 3.089, -0.448], [3.106, 0.014, -0.448], [3.106, 8.062, -0.448], [3.106, 4.988, -0.448], [3.106, 3.089, -0.448], [4.659, 7.475, 0.448], [4.659, 5.576, 0.448], [4.659, 2.501, 0.448], [4.659, 0.602, 0.448], [1.553, 7.475, 0.448], [1.553, 5.576, 0.448], [1.553, 2.501, 0.448], [1.553, 0.602, 0.448], [1.553, 0.014, 2.242], [1.553, 8.062, 2.242], [1.553, 4.988, 2.242], [1.553, 3.089, 2.242], [4.659, 0.014, 2.242], [4.659, 8.062, 2.242], [4.659, 4.988, 2.242], [4.659, 3.089, 2.242], [6.212, 7.475, 3.138], [6.212, 5.576, 3.138], [6.212, 2.501, 3.138], [6.212, 0.602, 3.138], [3.106, 7.475, 3.138], [3.106, 5.576, 3.138], [3.106, 2.501, 3.138], [3.106, 0.602, 3.138], [3.106, 0.014, 4.931], [3.106, 8.062, 4.931], [3.106, 4.988, 4.931], [3.106, 3.089, 4.931], [6.212, 0.014, 4.931], [6.212, 8.062, 4.931], [6.212, 4.988, 4.931], [6.212, 3.089, 4.931], [1.554, 7.475, 5.821], [1.553, 5.578, 5.839], [1.558, 2.497, 5.808], [1.552, 0.6, 5.841], [4.658, 7.473, 5.823], [4.659, 5.576, 5.844], [4.655, 2.5, 5.811], [4.658, 0.6, 5.839], [4.658, 9.951, 7.613], [1.552, 4.984, 7.614], [1.554, 9.955, 7.619], [4.662, 4.989, 7.625], [1.566, 3.086, 7.61], [4.65, 3.09, 7.617], [1.558, 8.06, 7.637], [4.656, 8.054, 7.647], [0.005, 2.486, 8.44], [3.105, 2.497, 8.499], [0.009, 7.467, 8.512], [3.112, 0.603, 8.532], [6.204, 0.589, 8.534], [0.01, 5.581, 8.543], [3.1, 7.458, 8.52], [3.098, 5.563, 8.545], [0.02, 3.105, 10.199], [3.113, 9.95, 10.294], [3.103, 4.987, 10.318], [6.199, 9.951, 10.317], [0.02, 4.993, 10.322], [0.027, 8.067, 10.349], [3.089, 8.063, 10.354], [3.107, 3.092, 10.369], [4.726, 2.509, 11.109], [4.658, 5.633, 11.136], [1.559, 0.604, 11.148], [4.667, 7.535, 11.191], [1.505, 2.495, 11.183], [4.637, 0.605, 11.257], [1.574, 5.537, 11.31], [1.561, 7.469, 11.326], [1.681, 9.744, 12.943], [4.506, 5.864, 13.073], [6.171, 2.89, 13.225], [1.712, 5.042, 13.366], [4.51, 0.647, 13.381], [0.011, 7.87, 14.098], [3.157, 7.898, 14.602], [1.1, 1.261, 15.092], [5.252, 4.506, 15.176], [3.226, 2.887, 15.508], [1.286, 6.253, 15.82], [5.358, 9.635, 15.882], [5.038, 6.864, 16.498], [1.019, 3.493, 16.641], [3.035, 0.115, 16.502], [3.148, 5.175, 17.493], [5.186, 1.923, 17.499], [1.053, 8.511, 17.456], [0.014, 5.242, 18.45], [2.119, 1.847, 18.453], [4.159, 8.531, 18.455], [4.043, 3.474, 19.408], [6.134, 0.172, 19.382], [1.994, 6.807, 19.375], [4.325, 6.245, 20.064], [0.191, 2.945, 20.044], [2.251, 9.557, 20.078], [2.143, 4.537, 21.017], [4.222, 1.204, 21.013], [0.071, 7.849, 21.008], [5.253, 4.522, 21.978], [1.104, 1.227, 21.962], [3.188, 7.832, 21.972], [3.286, 2.93, 22.917], [5.372, 9.567, 22.937], [1.216, 6.246, 22.907], [5.099, 6.8, 23.6], [0.96, 3.492, 23.61], [3.009, 0.159, 23.574], [3.125, 5.215, 24.528], [5.192, 1.924, 24.53], [1.088, 8.477, 24.533], [0.02, 5.198, 25.529], [2.116, 1.86, 25.49], [4.156, 8.552, 25.485], [4.008, 3.548, 26.481], [6.2, 0.179, 26.341], [2.007, 6.746, 26.484]]}, "structure_relaxed_in_r2scan": {"lattice_angstrom": [[6.212, 0.0, 0.0], [0.0, 9.947, 0.0], [-2.541, -0.825, 43.054]], "species": ["Ge", "Ge", "Ge", "Hf", "Hf", "Hf", "Hf", "Hf", "Hf", "Ge", "Ge", "Ge", "Al", "N", "N", "Al", "Al", "N", "N", "Al", "N", "N", "N", "Al", "Al", "Al", "Al", "N", "N", "N", "Al", "Al", "N", "N", "Al", "Al", "N", "N", "N", "N", "Al", "Al", "Al", "Al", "Al", "N", "Al", "N", "Al", "N", "Al", "N", "Al", "N", "Al", "N", "Al", "N", "Al", "N", "Al", "N", "Al", "N", "Al", "N", "Al", "N", "Al", "N", "Al", "N", "Al", "N", "Al", "N", "Al", "N", "Al", "N", "Al", "N", "Al", "N", "Al", "N", "Al", "N", "Al", "N", "Al", "N", "Al", "N", "Al", "N", "Al", "N", "Al", "N", "Al", "N", "Al", "N", "Al", "N", "Al", "N", "Al", "N", "Al", "N", "Al", "N", "Al", "N", "Al", "N", "Al", "N", "Al", "N", "Al", "N", "Al", "Al", "Al", "Al", "N", "N", "N", "N", "Al", "Al", "Al", "N", "N", "N", "Al", "N", "N", "Al", "Al", "Al", "Al", "N", "N", "N", "Al", "N", "N", "Al", "Al", "N", "N", "Al", "Ge", "Ge", "Ge", "Hf", "Hf", "Hf", "Hf", "Hf", "Hf", "Ge", "Ge", "Ge", "Ge", "Ge", "Ge", "Hf", "Hf", "Hf", "Hf", "Hf", "Hf", "Ge", "Ge", "Ge", "Ge", "Ge", "Ge", "Hf", "Hf", "Hf", "Hf", "Hf", "Hf", "Ge", "Ge", "Ge", "Ge", "Ge", "Ge", "Hf", "Hf", "Hf", "Hf", "Hf", "Hf", "Ge", "Ge", "Ge"], "cartesian_positions_angstrom": [[0.619, 7.166, -15.857], [2.75, 3.726, -15.821], [4.704, 0.387, -15.595], [0.52, 2.006, -15.178], [2.578, 8.738, -15.104], [4.615, 5.418, -14.619], [1.522, 5.388, -14.064], [3.216, 2.622, -13.343], [6.109, 8.063, -13.326], [1.495, 0.414, -13.239], [6.033, 3.348, -13.067], [3.236, 7.291, -12.982], [3.077, 4.989, -11.373], [3.117, 3.057, -11.272], [6.204, 8.09, -11.214], [3.043, 9.974, -11.214], [0.045, 5.089, -11.244], [3.118, 8.089, -11.154], [6.211, 3.171, -11.111], [0.075, 9.992, -11.137], [4.659, 0.62, -10.375], [4.643, 5.581, -10.376], [1.59, 5.592, -10.301], [1.566, 2.519, -10.325], [4.657, 2.519, -10.333], [1.557, 7.468, -10.33], [4.661, 7.464, -10.322], [1.57, 0.634, -10.185], [4.651, 3.084, -8.53], [1.563, 3.099, -8.518], [4.655, 4.984, -8.565], [1.565, 4.989, -8.523], [1.552, 8.059, -8.517], [4.665, 8.067, -8.528], [4.658, 9.965, -8.537], [1.558, 9.953, -8.454], [6.206, 5.572, -7.639], [3.119, 5.576, -7.627], [6.198, 0.607, -7.612], [3.123, 0.602, -7.605], [0.001, 2.509, -7.633], [3.111, 7.471, -7.63], [3.107, 2.502, -7.622], [6.212, 7.47, -7.627], [3.112, 0.011, -5.822], [3.107, 8.061, -5.83], [3.109, 4.989, -5.835], [3.106, 3.09, -5.826], [6.206, 0.014, -5.826], [6.212, 8.061, -5.829], [6.209, 4.988, -5.84], [6.211, 3.09, -5.832], [1.553, 7.475, -4.931], [1.553, 5.576, -4.931], [1.553, 2.501, -4.931], [1.553, 0.602, -4.931], [4.659, 7.475, -4.931], [4.659, 5.576, -4.931], [4.659, 2.501, -4.931], [4.659, 0.602, -4.931], [4.659, 0.014, -3.138], [4.659, 8.062, -3.138], [4.659, 4.988, -3.138], [4.659, 3.089, -3.138], [1.553, 0.014, -3.138], [1.553, 8.062, -3.138], [1.553, 4.988, -3.138], [1.553, 3.089, -3.138], [3.106, 7.475, -2.242], [3.106, 5.576, -2.242], [3.106, 2.501, -2.242], [3.106, 0.602, -2.242], [6.212, 7.475, -2.242], [6.212, 5.576, -2.242], [6.212, 2.501, -2.242], [6.212, 0.602, -2.242], [6.212, 0.014, -0.448], [6.212, 8.062, -0.448], [6.212, 4.988, -0.448], [6.212, 3.089, -0.448], [3.106, 0.014, -0.448], [3.106, 8.062, -0.448], [3.106, 4.988, -0.448], [3.106, 3.089, -0.448], [4.659, 7.475, 0.448], [4.659, 5.576, 0.448], [4.659, 2.501, 0.448], [4.659, 0.602, 0.448], [1.553, 7.475, 0.448], [1.553, 5.576, 0.448], [1.553, 2.501, 0.448], [1.553, 0.602, 0.448], [1.553, 0.014, 2.242], [1.553, 8.062, 2.242], [1.553, 4.988, 2.242], [1.553, 3.089, 2.242], [4.659, 0.014, 2.242], [4.659, 8.062, 2.242], [4.659, 4.988, 2.242], [4.659, 3.089, 2.242], [6.212, 7.475, 3.138], [6.212, 5.576, 3.138], [6.212, 2.501, 3.138], [6.212, 0.602, 3.138], [3.106, 7.475, 3.138], [3.106, 5.576, 3.138], [3.106, 2.501, 3.138], [3.106, 0.602, 3.138], [3.106, 0.014, 4.931], [3.106, 8.062, 4.931], [3.106, 4.988, 4.931], [3.106, 3.089, 4.931], [6.212, 0.014, 4.931], [6.212, 8.062, 4.931], [6.212, 4.988, 4.931], [6.212, 3.089, 4.931], [1.557, 7.475, 5.834], [1.554, 5.577, 5.825], [1.56, 2.498, 5.822], [1.554, 0.601, 5.829], [4.656, 7.475, 5.838], [4.659, 5.577, 5.83], [4.653, 2.501, 5.825], [4.659, 0.601, 5.828], [4.661, 9.957, 7.625], [1.557, 4.99, 7.62], [1.561, 9.958, 7.63], [4.662, 4.996, 7.631], [1.574, 3.089, 7.604], [4.648, 3.094, 7.61], [1.569, 8.063, 7.626], [4.654, 8.059, 7.636], [0.008, 2.494, 8.452], [3.109, 2.505, 8.535], [0.013, 7.477, 8.52], [3.116, 0.608, 8.527], [6.214, 0.6, 8.515], [0.012, 5.587, 8.514], [3.104, 7.472, 8.564], [3.101, 5.572, 8.528], [0.023, 3.122, 10.181], [3.114, 9.952, 10.321], [3.11, 5.007, 10.329], [6.221, 9.957, 10.328], [0.017, 5.007, 10.319], [0.037, 8.081, 10.295], [3.094, 8.068, 10.376], [3.113, 3.108, 10.372], [4.742, 2.535, 11.135], [4.663, 5.658, 11.11], [1.571, 0.63, 11.151], [4.709, 7.576, 11.245], [1.498, 2.515, 11.208], [4.656, 0.633, 11.213], [1.568, 5.546, 11.262], [1.523, 7.479, 11.368], [1.688, 9.778, 12.978], [4.488, 5.827, 13.067], [6.172, 2.901, 13.235], [1.665, 5.12, 13.326], [4.573, 0.605, 13.326], [-0.007, 7.866, 14.056], [3.094, 7.914, 14.613], [1.055, 1.292, 15.099], [5.214, 4.493, 15.177], [3.197, 2.858, 15.645], [1.238, 6.217, 15.815], [5.315, 9.655, 15.846], [5.032, 6.86, 16.526], [1.004, 3.502, 16.7], [3.017, 0.148, 16.562], [3.133, 5.186, 17.493], [5.192, 1.904, 17.51], [1.024, 8.524, 17.411], [-0.005, 5.238, 18.533], [2.097, 1.873, 18.559], [4.151, 8.517, 18.525], [4.038, 3.495, 19.409], [6.118, 0.156, 19.377], [1.969, 6.83, 19.37], [4.269, 6.217, 20.126], [0.143, 2.921, 20.133], [2.209, 9.524, 20.138], [2.1, 4.527, 20.992], [4.185, 1.188, 20.976], [0.018, 7.824, 20.982], [5.204, 4.509, 22.069], [1.067, 1.202, 22.053], [3.145, 7.823, 22.065], [3.239, 2.9, 22.914], [5.324, 9.549, 22.918], [1.172, 6.218, 22.913], [5.082, 6.801, 23.672], [0.94, 3.506, 23.679], [3.002, 0.174, 23.649], [3.118, 5.198, 24.517], [5.175, 1.923, 24.524], [1.066, 8.505, 24.492], [-0.003, 5.201, 25.632], [2.103, 1.859, 25.565], [4.152, 8.55, 25.557], [4.004, 3.546, 26.521], [6.195, 0.181, 26.354], [1.991, 6.779, 26.479]]}}], "notes_on_the_results": {"notes": ["the search could add or remove atoms at the chemical potentials given, as if from a reservoir, and the interface energy includes what that gained; had the two crystals been their only source, with pure elements left over, the same cells would give 2.34 J/m², or less if those elements reacted in turn"]}, "run_times": ["structure search with the learned potential PET-MAD, 2 runs (204 atoms): 684 to 1,151 s each on 16 vCPUs (AMD EPYC).", "r²SCAN relaxation in our DFT code, 2 runs (204 atoms): 325 to 3,904 s each on 16 vCPUs (Intel Xeon).", "r²SCAN single point in our DFT code (204 atoms): 1,603 s on 16 vCPUs (Intel Xeon).", "r²SCAN single point in our DFT code (204 atoms): 366 s on 16 vCPUs (Intel Xeon)."]}